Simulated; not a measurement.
{"subject": "A step of wet etching: the Si–Ge bond of Si(GeH₃)₂(OH)–GeH₃, attacked in water by OH⁻ with N(CH₃)₄⁺, with 3 further water molecules", "context": "The cluster is a free molecule that stands for one site of SiGe, with no lattice to hold it. The etchant is met in concentrated TMAH. Clusters and etchants are crossed systematically, so this needn't be a workable etch, and one step's rate isn't a film's etch rate.", "cluster_smiles": "O[Si:1]([GeH3])([GeH3])[GeH3:2]", "etchant_smiles": "[OH-:3].C[N+](C)(C)C", "numbered_atoms": "1 is the centre, 2 leaves it, and 3 or an atom like it attacks. Protons on N, O, S and halogens are free to move, so the names are of the starting forms.", "total_charge": 0, "method": {"search": "A learned potential (OrbMol-v2), with a correction for the solvent that we fitted to DFT, searched at random for the complexes, intermediates and saddles, with protons passing directly or by way of the other molecules. It kept only paths on which the named etchant breaks the named bond, though a water may bind the centre too, and which leave the cluster's other bonds whole. So an attack by another of the molecules, on another bond or on a capping group may be faster. Most of that search ran on a quicker network that we taught to copy the potential, which then refined the lowest. All structures are closed shells, so no path by way of radicals, or of the solid's own electrons and holes, was searched.", "structures_and_vibrations": "B3LYP-D4 in PySCF, in a C-PCM continuum of water with SMD's radii (but at least 2 Å for metals), then converged the lowest candidates, followed each saddle downhill to both its ends by relaxations in short steps, and gave the vibrations, by differences of its forces. Its basis is def2-SVP on H to F, and def2-TZVP on heavier atoms without the main groups' f functions, with diffuse functions on N, chalcogens and halogens. Every structure, vibration and energy here is from DFT or beyond. ", "energies": "Final energies are single points by PySCF, in the def2-TZVPD basis with density fitting, in SMD's continuum of water at 25 °C, with SMD18's radii for Br and I and at least 2 Å for each metal. Elements past Kr have def2's scalar-relativistic core potentials, and there is no other relativity, no spin–orbit coupling and no counterpoise correction. The second continuum is C-PCM, with 1.2 times the van der Waals radii (1.32 Å for H, and at least 2.4 Å for metals) and no surface tensions. The values in a vacuum are on the same structures. There most ions with two or more negative charges don't bind their last electrons, which only the basis holds in. CCSD(T) is a composite estimate of its basis limit in a vacuum, with ωB97M-V's solvation energy added: Hartree–Fock in quadruple zeta, MP2's correlation extrapolated from triple and quadruple zeta (both by PySCF), and Psi4's DLPNO-CCSD(T) less its local MP2 in triple zeta, with its normal cut-offs, but for a tight one on pairs and looser ones on triples. The bases are jun-cc-pV(n+d)Z for H, B to F and Al to Cl, cc-pwCVnZ for the d block, and aug-cc-pwCVnZ less its highest diffuse shell for the heavier p block, with core potentials from Cu on. The d block's outer cores and the heavier p block's d shells are correlated, and other cores are frozen. On 14 small reactions of ours, the local approximation was 0.014 eV (0.6% of their mean size) from canonical CCSD(T) on average, and at most 0.04 eV (3%), and bound every complex a little too weakly.", "charges_and_bond_orders": "Charges, Wiberg's bond orders (both in intrinsic atomic orbitals) and frontier levels are ωB97M-V's in SMD. Atoms are numbered by their lines in that point's own structure, and angles are in degrees.", "free_energies": "A free energy adds to each method's energy the zero-point and thermal terms of a rigid rotor and harmonic oscillator, with Grimme's free-rotor entropy for soft modes, at 1 mol/L. Each state is the lowest arrangement that was found for it, with no symmetry number or entropy of conformers, so values are for one bond. Changes of conformer and of hydrogen bonds, the moves of protons away from an intermediate's centre or within the reactants' and products' complexes, and a metal's uptake of water are all taken to be fast.", "barriers_and_rates": "The barrier is the largest rise in free energy along the path, from the separate reactants, their complex, or any intermediate that is reached before that rise's top. B3LYP-D4, with estimated thermal terms, judges which minima off the path are so reached. But where such a minimum seemed deep enough to raise the barrier, and its way in lay within about 30 kJ/mol of that top, ωB97M-V at 25 °C settles it for all methods. Every method's barrier is along the path that is lowest by ωB97M-V, which needn't be its own lowest. Rates are Eyring's, with no tunnelling or recrossing. The continuum is that of pure water at 25 °C at every temperature, which is a rough stand-in for a hot or concentrated bath, and its own entropy is counted in the energy. Bringing molecules together costs a gas's entropy here, so a barrier from the separate reactants probably grows too fast with temperature, by roughly 15 kJ/mol in 100 K, and these rates give no reliable activation energy."}, "known_errors": "These calculations missed their check against measurements, in every method. On 31 measured rates of molecules in water, ωB97M-V's barriers are 13 kJ/mol (17%) off on average, which is over a hundredfold in rate. It orders 49 of 53 clearly different pairs of molecules' rates rightly, but its differences are about as far off as the measured ones are large. Against 19 etch rates of Si, Ge and their compounds, each taken as one site's barrier, it's 27 kJ/mol (30%) off, and orders only 16 of 21 clear pairs rightly, so it doesn't predict selectivities. Its 22 activation energies are 30 kJ/mol (51%) too low on average. No molecule tested an oxidation, fluoride's attack on Si, or any bond of Si or Ge but Si–O, and nothing tested HfO₂, ZrO₂, a low-k film or any III–V compound but AlN. For bonds of Ge, ωB97M-V rightly makes SiGe slower than Si in TMAH, but with a barrier 40 kJ/mol (46%) too high. That of Ge in H₂O₂ is 57 (83%) too high, which wrongly makes it slower than Si there, though it really etches far faster. Water's own path also runs in such a bath, so a barrier above water's doesn't mean that this etchant slows the step. In our own tests, three new searches in place of the one, with an earlier and less thorough way of following them up, moved 102 barriers by 4 kJ/mol (6%) on average, 13 of them by over 10, and by at most 26. Converging and vibrating the structures again in a triple-zeta basis on every atom moved 21 smaller cases' barriers by 1.2 kJ/mol (1.4%) on average, and by at most 4. The forces leave out the grid's response. Adding it, on a finer grid, moved 34 structures' free energies by 0.3 kJ/mol on average (0.4% of a typical barrier), and by at most 3.", "separate_reactants": {"about": "The zero of every level is the cluster alone at 1 mol/L, and the etchant together with its waters at 1 mol/L, each in the continuum. That leaves out the coming together of C₄H₁₂N⁺ and OH⁻ from a dilute bath, whose free energy is +6 kJ/mol by ωB97M-V at 1 mol/L, from three waters round each.", "cluster": {"centre": "Si2", "centre's_charge": 0.64, "centre's_neighbours": [{"atoms": "Si2–Ge5", "group": "GeH₃, which leaves", "length_ang": 2.399, "bond_order": 0.94, "charge": 0.19}, {"atoms": "Si2–O1", "group": "OH", "length_ang": 1.68, "bond_order": 0.74, "charge": -0.9, "hydrogen_bonds_accepted": 0, "angle_from_the_leaving_atom": 111}, {"atoms": "Si2–Ge3", "group": "GeH₃", "length_ang": 2.399, "bond_order": 0.94, "charge": 0.19, "angle_from_the_leaving_atom": 109}, {"atoms": "Si2–Ge4", "group": "GeH₃", "length_ang": 2.391, "bond_order": 0.97, "charge": 0.22, "angle_from_the_leaving_atom": 110}], "highest_filled_eV": -9.041, "lowest_empty_eV": 0.87}, "etchant_with_its_waters": {"molecules": "C₄H₁₂N⁺ + OH⁻ + 3 H₂O", "highest_filled_eV": -9.823}}, "mechanism": "associative: the centre takes a new group, and the bond breaks afterwards", "lowest_path_found": [{"point": "the reactants' complex", "molecules": "Ge₃SiH₉O⁻ + C₄H₁₂N⁺ + 4 H₂O", "free_energy_at_25_C_kJ_per_mol": {"ωB97M-V": -22.1, "PBE0-D3(BJ)": -23.2, "r²SCAN-D4": -23.8, "LC-ωPBE-D3(BJ)": -19.6, "ωB97M-V in C-PCM": -24.5}, "energy_without_thermal_terms_by_ωB97M-V_kJ_per_mol": -92.9, "centre": "Si2", "centre's_charge": 0.67, "centre's_neighbours": [{"atoms": "Si2–Ge5", "group": "GeH₃, which leaves", "length_ang": 2.406, "bond_order": 0.92, "charge": 0.16}, {"atoms": "Si2–O1", "group": "O", "length_ang": 1.619, "bond_order": 0.9, "charge": -1.01, "hydrogen_bonds_accepted": 3, "angle_from_the_leaving_atom": 112}, {"atoms": "Si2–Ge3", "group": "GeH₃", "length_ang": 2.412, "bond_order": 0.92, "charge": 0.15, "angle_from_the_leaving_atom": 107}, {"atoms": "Si2–Ge4", "group": "GeH₃", "length_ang": 2.409, "bond_order": 0.92, "charge": 0.16, "angle_from_the_leaving_atom": 107}]}, {"point": "saddle 1", "what": "Between the two ends of its descents, Si2–O6 forms.", "unstable_mode_per_cm": "62i", "that_mode_mostly_changes": ["Si2–O6"], "free_energy_at_25_C_kJ_per_mol": {"ωB97M-V": 33.9, "PBE0-D3(BJ)": 38.7, "r²SCAN-D4": 32.7, "LC-ωPBE-D3(BJ)": 41.3, "ωB97M-V in C-PCM": 20.0}, "energy_without_thermal_terms_by_ωB97M-V_kJ_per_mol": -39.0, "centre": "Si2", "centre's_charge": 0.7, "centre's_neighbours": [{"atoms": "Si2–Ge5", "group": "GeH₃, which leaves", "length_ang": 2.393, "bond_order": 0.93, "charge": 0.2}, {"atoms": "Si2–O1", "group": "OH", "length_ang": 1.663, "bond_order": 0.76, "charge": -0.9, "hydrogen_bonds_accepted": 0, "angle_from_the_leaving_atom": 116}, {"atoms": "Si2–Ge3", "group": "GeH₃", "length_ang": 2.394, "bond_order": 0.93, "charge": 0.18, "angle_from_the_leaving_atom": 113}, {"atoms": "Si2–Ge4", "group": "GeH₃", "length_ang": 2.422, "bond_order": 0.89, "charge": 0.13, "angle_from_the_leaving_atom": 104}, {"atoms": "Si2–O6", "group": "OH", "length_ang": 2.603, "bond_order": 0.11, "charge": -0.91, "hydrogen_bonds_accepted": 2, "angle_from_the_leaving_atom": 77}]}, {"point": "intermediate 1", "what": "an adduct", "molecules": "Ge₃SiH₁₁O₂⁻ + C₄H₁₂N⁺ + 3 H₂O", "free_energy_at_25_C_kJ_per_mol": {"ωB97M-V": -0.2, "PBE0-D3(BJ)": 7.4, "r²SCAN-D4": 2.0, "LC-ωPBE-D3(BJ)": 15.1, "ωB97M-V in C-PCM": -16.0}, "energy_without_thermal_terms_by_ωB97M-V_kJ_per_mol": -76.2, "centre": "Si2", "centre's_charge": 0.91, "centre's_neighbours": [{"atoms": "Si2–Ge5", "group": "GeH₃, which leaves", "length_ang": 2.415, "bond_order": 0.89, "charge": 0.12}, {"atoms": "Si2–O1", "group": "OH", "length_ang": 1.687, "bond_order": 0.7, "charge": -0.91, "hydrogen_bonds_accepted": 0, "angle_from_the_leaving_atom": 121}, {"atoms": "Si2–Ge3", "group": "GeH₃", "length_ang": 2.417, "bond_order": 0.88, "charge": 0.12, "angle_from_the_leaving_atom": 113}, {"atoms": "Si2–Ge4", "group": "GeH₃", "length_ang": 2.588, "bond_order": 0.67, "charge": -0.04, "angle_from_the_leaving_atom": 89}, {"atoms": "Si2–O6", "group": "OH", "length_ang": 1.824, "bond_order": 0.46, "charge": -0.86, "hydrogen_bonds_accepted": 2, "angle_from_the_leaving_atom": 93}]}, {"point": "saddle 2", "what": "Between the two ends of its descents, Si2–Ge5 breaks.", "unstable_mode_per_cm": "18i", "that_mode_mostly_changes": ["Si2–Ge5"], "free_energy_at_25_C_kJ_per_mol": {"ωB97M-V": -5.3, "PBE0-D3(BJ)": 5.6, "r²SCAN-D4": 4.2, "LC-ωPBE-D3(BJ)": 12.3, "ωB97M-V in C-PCM": -10.8}, "energy_without_thermal_terms_by_ωB97M-V_kJ_per_mol": -73.8, "note": "By ωB97M-V, with the thermal terms, it lies under a neighbouring minimum, and so is no barrier from that side.", "centre": "Si2", "centre's_charge": 0.99, "centre's_neighbours": [{"atoms": "Si2–Ge5", "group": "GeH₃, which leaves", "length_ang": 2.976, "bond_order": 0.38, "charge": -0.25}, {"atoms": "Si2–O1", "group": "OH", "length_ang": 1.689, "bond_order": 0.7, "charge": -0.86, "hydrogen_bonds_accepted": 1, "angle_from_the_leaving_atom": 86}, {"atoms": "Si2–Ge3", "group": "GeH₃", "length_ang": 2.392, "bond_order": 0.92, "charge": 0.17, "angle_from_the_leaving_atom": 81}, {"atoms": "Si2–Ge4", "group": "GeH₃", "length_ang": 2.392, "bond_order": 0.92, "charge": 0.16, "angle_from_the_leaving_atom": 82}, {"atoms": "Si2–O6", "group": "OH", "length_ang": 1.745, "bond_order": 0.57, "charge": -0.86, "hydrogen_bonds_accepted": 2, "angle_from_the_leaving_atom": 178}]}, {"point": "intermediate 2", "what": "an intermediate with the bond broken and a new group on the centre", "molecules": "Ge₂SiH₈O₂ + C₄H₁₂N⁺ + GeH₃⁻ + 3 H₂O", "free_energy_at_25_C_kJ_per_mol": {"ωB97M-V": -31.4, "PBE0-D3(BJ)": -22.2, "r²SCAN-D4": -24.6, "LC-ωPBE-D3(BJ)": -11.1, "ωB97M-V in C-PCM": -44.4}, "energy_without_thermal_terms_by_ωB97M-V_kJ_per_mol": -95.1, "centre": "Si2", "centre's_charge": 1.13, "centre's_neighbours": [{"atoms": "Si2–Ge5", "group": "GeH₃, which leaves", "length_ang": 4.354, "bond_order": 0, "charge": -0.39}, {"atoms": "Si2–O1", "group": "OH", "length_ang": 1.658, "bond_order": 0.74, "charge": -0.89, "hydrogen_bonds_accepted": 1, "angle_from_the_leaving_atom": 41}, {"atoms": "Si2–Ge3", "group": "GeH₃", "length_ang": 2.399, "bond_order": 0.91, "charge": 0.14, "angle_from_the_leaving_atom": 130}, {"atoms": "Si2–Ge4", "group": "GeH₃", "length_ang": 2.396, "bond_order": 0.93, "charge": 0.16, "angle_from_the_leaving_atom": 71}, {"atoms": "Si2–O6", "group": "OH", "length_ang": 1.652, "bond_order": 0.78, "charge": -0.93, "hydrogen_bonds_accepted": 0, "angle_from_the_leaving_atom": 117}]}, {"point": "saddle 3", "what": "Between the two ends of its descents, H15 moves from O1 to Ge5.", "unstable_mode_per_cm": "1417i", "that_mode_mostly_changes": ["O1–H15", "Ge5–H15"], "free_energy_at_25_C_kJ_per_mol": {"ωB97M-V": -14.5, "PBE0-D3(BJ)": -11.4, "r²SCAN-D4": -21.3, "LC-ωPBE-D3(BJ)": -1.7, "ωB97M-V in C-PCM": -27.2}, "energy_without_thermal_terms_by_ωB97M-V_kJ_per_mol": -70.7, "centre": "Si2", "centre's_charge": 1.15, "centre's_neighbours": [{"atoms": "Si2–Ge5", "group": "GeH₄, which leaves", "length_ang": 4.19, "bond_order": 0, "charge": -0.1}, {"atoms": "Si2–O1", "group": "O", "length_ang": 1.622, "bond_order": 0.86, "charge": -0.98, "hydrogen_bonds_accepted": 2, "angle_from_the_leaving_atom": 39}, {"atoms": "Si2–Ge3", "group": "GeH₃", "length_ang": 2.409, "bond_order": 0.89, "charge": 0.1, "angle_from_the_leaving_atom": 130}, {"atoms": "Si2–Ge4", "group": "GeH₃", "length_ang": 2.403, "bond_order": 0.91, "charge": 0.14, "angle_from_the_leaving_atom": 74}, {"atoms": "Si2–O6", "group": "OH", "length_ang": 1.664, "bond_order": 0.75, "charge": -0.94, "hydrogen_bonds_accepted": 0, "angle_from_the_leaving_atom": 120}], "other_changing_bonds": [{"atoms": "O1–H15", "length_ang": 1.28, "bond_order": 0.35}, {"atoms": "Ge5–H15", "length_ang": 1.812, "bond_order": 0.59}]}, {"point": "the products' complex", "molecules": "Ge₂SiH₇O₂⁻ + C₄H₁₂N⁺ + GeH₄ + 3 H₂O", "free_energy_at_25_C_kJ_per_mol": {"ωB97M-V": -91.8, "PBE0-D3(BJ)": -72.2, "r²SCAN-D4": -86.7, "LC-ωPBE-D3(BJ)": -81.2, "ωB97M-V in C-PCM": -101.3}, "energy_without_thermal_terms_by_ωB97M-V_kJ_per_mol": -150.2, "centre": "Si2", "centre's_charge": 1.16, "centre's_neighbours": [{"atoms": "Si2–Ge5", "group": "GeH₄, which leaves", "length_ang": 4.301, "bond_order": 0, "charge": 0.38}, {"atoms": "Si2–O1", "group": "OH", "length_ang": 1.671, "bond_order": 0.73, "charge": -0.94, "hydrogen_bonds_accepted": 0}, {"atoms": "Si2–Ge3", "group": "GeH₃", "length_ang": 2.417, "bond_order": 0.85, "charge": 0.09}, {"atoms": "Si2–Ge4", "group": "GeH₃", "length_ang": 2.404, "bond_order": 0.89, "charge": 0.12}, {"atoms": "Si2–O6", "group": "O", "length_ang": 1.598, "bond_order": 0.95, "charge": -1.05, "hydrogen_bonds_accepted": 2}]}], "barrier": {"at_25_C_kJ_per_mol": {"ωB97M-V": 56.0, "PBE0-D3(BJ)": 61.9, "r²SCAN-D4": 56.5, "LC-ωPBE-D3(BJ)": 60.9, "ωB97M-V in C-PCM": 44.5}, "range_over_the_methods_kJ_per_mol": 17.4, "that_range_as_percent_of_ωB97M-V's_barrier": 31, "by_ωB97M-V_it_runs": "from the reactants' complex to saddle 1", "its_parts_by_ωB97M-V_kJ_per_mol": {"energy_in_a_vacuum": 14.6, "the_continuum": 39.4, "zero_point_energy": -3.0, "thermal_enthalpy": -4.9, "minus_T_times_entropy": 10.0}, "the_same_rise_by_the_structures'_B3LYP-D4_kJ_per_mol": 65.0}, "rates": [{"celsius": 25, "barrier_by_ωB97M-V_kJ_per_mol": 56.0, "log10_of_the_rate_per_second_with_1_mol_per_L_of_etchant_with_its_parts_together": {"ωB97M-V": 3.0, "PBE0-D3(BJ)": 1.9, "r²SCAN-D4": 2.9, "LC-ωPBE-D3(BJ)": 2.1, "ωB97M-V in C-PCM": 5.0}}, {"celsius": 80, "barrier_by_ωB97M-V_kJ_per_mol": 57.3, "log10_of_the_rate_per_second_with_1_mol_per_L_of_etchant_with_its_parts_together": {"ωB97M-V": 4.4, "PBE0-D3(BJ)": 3.5, "r²SCAN-D4": 4.3, "LC-ωPBE-D3(BJ)": 3.7, "ωB97M-V in C-PCM": 6.1}}], "net_reaction": {"about": "That bond's reaction with the neutral reagent, between separate molecules in the continuum with no explicit water, each at 1 mol/L but for water, which is pure. Against eight measured equilibria, ωB97M-V's net reactions are 28 kJ/mol (109%) too favourable for the four in which HF replaces a borate's OH, and 6 (47%) off on average for the rest.", "smiles": "O + O[Si]([GeH3])([GeH3])[GeH3] >> O[Si](O)([GeH3])[GeH3] + [GeH4]", "free_energy_at_25_C_kJ_per_mol": {"ωB97M-V": -86.4, "PBE0-D3(BJ)": -68.1, "r²SCAN-D4": -81.2, "LC-ωPBE-D3(BJ)": -76.7, "CCSD(T)": -80.2, "ωB97M-V in C-PCM": -90.4}, "energy_without_thermal_terms_by_ωB97M-V_kJ_per_mol": -68.3}, "other_saddles_or_held_points": {"about": "These are the structures' own B3LYP-D4 energies, with no thermal terms, above the reactants' complex. None is on the paths above.", "list": [{"between": ["the reactants' complex", "intermediate 2"], "is_a_saddle": true, "energy_kJ_per_mol": 85.7, "changing_bonds_ang": ["Si–Ge 2.43", "Si–O 2.64"]}]}, "starts_in_the_search": 8868, "doubts": ["Some of these results are doubtful; see the notes after them."], "series": ["Si–GeH₃, with OH or GeH₃ on the centre, in which what changes is the number of GeH₃ groups on the centre", "Si(OH)–GeH₃, with SiH₃ or GeH₃ on the centre, in which what changes is the number of GeH₃ groups on the centre", "M(OH) with three M′H₃ groups, one of which leaves, in which what changes is the elements M and M′", "Si(GeH₃)₂(OH)–GeH₃ with each etchant"], "structures_ang": {"the separate cluster": ["O -1.601 1.310 -0.637", "Si -0.357 0.302 -0.127", "Ge -1.096 -1.977 -0.010", "Ge 0.245 1.088 2.049", "Ge 1.526 0.444 -1.608", "H -1.980 1.153 -1.516", "H -2.286 -2.132 0.962", "H -1.546 -2.491 -1.396", "H 0.051 -2.884 0.485", "H -0.954 1.015 3.019", "H 0.738 2.549 1.998", "H 1.381 0.213 2.617", "H 2.654 -0.492 -1.122", "H 1.140 0.020 -3.042", "H 2.087 1.881 -1.673"], "the reactants' complex": ["O 0.350 0.162 1.395", "Si -0.020 -1.407 1.537", "Ge 0.705 -2.728 -0.347", "Ge 1.019 -2.408 3.466", "Ge -2.388 -1.771 1.762", "O 2.501 0.744 -0.027", "C -1.674 1.320 -3.891", "N -0.838 1.085 -2.669", "C 0.362 0.264 -3.034", "C -0.391 2.400 -2.105", "C -1.649 0.355 -1.641", "O -1.570 2.004 1.461", "O 1.401 1.289 3.574", "O 3.926 0.908 2.385", "H 1.660 0.523 0.477", "H 0.840 -4.220 0.047", "H -0.261 -2.678 -1.553", "H 2.092 -2.278 -0.869", "H 0.586 -3.881 3.661", "H 0.659 -1.656 4.773", "H 2.564 -2.403 3.368", "H -3.186 -1.252 0.542", "H -2.973 -1.064 3.009", "H -2.718 -3.277 1.904", "H 2.685 -0.052 -0.549", "H -2.544 1.923 -3.606", "H -1.066 1.851 -4.632", "H -1.994 0.348 -4.284", "H 0.018 -0.691 -3.448", "H 0.955 0.095 -2.129", "H 0.947 0.817 -3.779", "H 0.221 2.206 -1.217", "H -1.280 2.982 -1.835", "H 0.195 2.925 -2.868", "H -2.526 0.963 -1.393", "H -1.025 0.210 -0.753", "H -1.954 -0.612 -2.057", "H -1.613 2.267 2.392", "H -0.855 1.306 1.431", "H 0.970 0.860 2.777", "H 1.197 0.697 4.314", "H 3.550 0.827 1.480", "H 3.123 1.046 2.935"], "saddle 1": ["O -1.000 -0.020 -1.076", "Si -1.927 0.628 0.142", "Ge -1.082 0.565 2.380", "Ge -1.731 2.959 -0.485", "Ge -4.279 0.204 0.017", "O -2.085 -1.885 0.801", "C 2.431 1.830 0.761", "N 2.872 0.859 -0.292", "C 2.315 -0.499 0.015", "C 4.368 0.791 -0.315", "C 2.369 1.315 -1.629", "O -2.903 -3.253 -1.206", "O 0.182 -3.063 1.035", "O -0.228 -2.636 -1.676", "H -0.812 -0.985 -1.138", "H -0.707 1.978 2.908", "H 0.189 -0.300 2.513", "H -2.134 -0.001 3.363", "H -2.272 3.273 -1.908", "H -2.533 3.880 0.475", "H -0.278 3.505 -0.466", "H -4.843 -0.470 1.289", "H -5.104 1.501 -0.197", "H -4.607 -0.720 -1.180", "H -2.657 -1.940 1.579", "H 2.786 1.474 1.735", "H 2.862 2.811 0.531", "H 1.338 1.886 0.749", "H 1.223 -0.433 0.021", "H 2.686 -0.814 0.997", "H 2.650 -1.196 -0.763", "H 4.759 1.790 -0.541", "H 4.672 0.077 -1.090", "H 4.717 0.458 0.670", "H 2.784 2.309 -1.835", "H 2.699 0.596 -2.388", "H 1.275 1.356 -1.593", "H -3.526 -2.696 -1.696", "H -2.655 -2.699 -0.371", "H 0.018 -3.978 1.305", "H -0.745 -2.609 1.029", "H 0.074 -2.892 -0.773", "H -1.159 -2.959 -1.697"], "intermediate 1": ["O 0.344 0.242 -1.467", "Si -1.025 1.194 -1.213", "Ge -1.769 2.023 0.931", "Ge 0.630 3.180 -1.345", "Ge -2.250 2.124 -3.075", "O -2.063 -0.304 -1.152", "C 2.153 0.534 1.548", "N 1.828 -0.794 2.164", "C 2.652 -0.990 3.400", "C 2.128 -1.886 1.182", "C 0.373 -0.833 2.521", "O -1.991 -1.697 -3.499", "O -1.541 -2.619 0.163", "O 0.243 -2.567 -1.998", "H 0.226 -0.727 -1.575", "H -0.605 2.357 1.899", "H -2.739 1.111 1.736", "H -2.522 3.366 0.728", "H 1.890 3.112 -0.406", "H 1.311 3.414 -2.744", "H 0.091 4.622 -1.027", "H -1.529 1.808 -4.416", "H -3.704 1.606 -3.264", "H -2.351 3.671 -3.020", "H -2.992 -0.090 -0.978", "H 3.220 0.547 1.296", "H 1.546 0.655 0.646", "H 1.921 1.321 2.275", "H 2.420 -0.184 4.105", "H 3.712 -0.959 3.119", "H 2.400 -1.965 3.835", "H 1.518 -1.726 0.287", "H 1.882 -2.848 1.646", "H 3.195 -1.843 0.931", "H -0.212 -0.698 1.606", "H 0.151 -1.806 2.973", "H 0.165 -0.022 3.229", "H -1.815 -1.052 -4.201", "H -2.087 -1.153 -2.675", "H -2.296 -3.197 -0.022", "H -1.779 -1.747 -0.250", "H -0.296 -2.775 -1.203", "H -0.434 -2.404 -2.689"], "saddle 2": ["O 0.113 -1.728 -0.399", "Si 1.231 -0.952 -1.400", "Ge 2.060 -2.163 -3.288", "Ge 1.340 1.436 -1.476", "Ge -1.055 -0.515 -3.255", "O 2.566 -1.158 -0.295", "C -2.600 1.030 0.261", "N -2.212 0.921 1.705", "C -2.546 -0.453 2.204", "C -2.964 1.941 2.505", "C -0.739 1.160 1.845", "O 0.662 -2.187 2.336", "O 4.883 0.193 -1.017", "O 2.592 -0.069 2.222", "H -0.795 -1.732 -0.736", "H 1.198 -3.412 -3.590", "H 3.522 -2.665 -3.119", "H 2.032 -1.282 -4.558", "H 1.868 1.870 -2.864", "H 2.301 2.045 -0.419", "H -0.030 2.117 -1.285", "H -0.854 0.651 -4.313", "H -1.497 -1.647 -4.280", "H -2.509 -0.102 -2.765", "H 2.788 -2.075 -0.066", "H -2.034 0.285 -0.309", "H -3.676 0.842 0.174", "H -2.357 2.039 -0.091", "H -2.243 -0.525 3.255", "H -3.628 -0.604 2.105", "H -1.999 -1.184 1.600", "H -2.708 2.937 2.125", "H -4.038 1.751 2.390", "H -2.669 1.845 3.556", "H -0.209 0.408 1.253", "H -0.470 1.071 2.903", "H -0.513 2.166 1.473", "H 1.297 -1.455 2.479", "H 0.412 -2.076 1.394", "H 4.074 -0.305 -0.758", "H 4.606 1.121 -0.989", "H 2.605 -0.355 1.277", "H 2.194 0.814 2.208"], "intermediate 2": ["O -0.686 0.935 1.021", "Si 0.792 1.549 1.450", "Ge 1.952 1.966 -0.609", "Ge 1.954 0.072 2.936", "Ge -1.871 -1.705 2.578", "O 0.639 2.963 2.291", "C -0.729 -3.682 -1.160", "N 0.125 -2.476 -1.414", "C -0.755 -1.288 -1.661", "C 0.988 -2.216 -0.217", "C 0.992 -2.716 -2.612", "O -1.528 4.570 -1.134", "O -2.101 1.905 -1.091", "O 0.273 5.160 0.812", "H -1.077 0.150 1.534", "H 1.052 2.700 -1.629", "H 2.421 0.654 -1.273", "H 3.206 2.841 -0.384", "H 1.232 -0.045 4.297", "H 2.129 -1.348 2.366", "H 3.367 0.638 3.213", "H -2.779 -2.748 1.774", "H -2.786 -1.706 3.890", "H -0.846 -2.806 3.118", "H -2.373 5.031 -1.022", "H -1.349 -3.489 -0.277", "H -0.072 -4.542 -0.986", "H -1.359 -3.853 -2.041", "H -1.390 -1.140 -0.781", "H -0.118 -0.410 -1.819", "H -1.366 -1.485 -2.549", "H 0.340 -2.021 0.644", "H 1.614 -1.341 -0.424", "H 1.611 -3.100 -0.038", "H 0.347 -2.909 -3.477", "H 1.633 -3.582 -2.411", "H 1.602 -1.821 -2.782", "H -0.411 4.972 0.117", "H -1.755 3.605 -1.118", "H -1.598 1.510 -0.336", "H -1.716 1.501 -1.883", "H 0.477 3.799 1.771", "H -0.079 5.905 1.321"], "saddle 3": ["O -0.763 0.935 1.157", "Si 0.709 1.514 1.517", "Ge 1.904 1.940 -0.531", "Ge 1.925 0.023 2.956", "Ge -1.920 -1.597 2.502", "O 0.674 2.937 2.378", "C -0.737 -3.642 -1.246", "N 0.118 -2.428 -1.452", "C -0.760 -1.226 -1.635", "C 0.994 -2.226 -0.252", "C 0.973 -2.613 -2.668", "O -1.964 4.566 -0.548", "O -2.148 1.877 -0.891", "O 0.330 5.106 0.800", "H -1.232 -0.106 1.736", "H 0.992 2.571 -1.611", "H 2.497 0.656 -1.159", "H 3.091 2.917 -0.333", "H 1.227 -0.171 4.324", "H 2.138 -1.384 2.357", "H 3.334 0.591 3.259", "H -2.916 -2.459 1.638", "H -2.764 -1.431 3.822", "H -0.908 -2.714 2.955", "H -2.011 4.978 -1.424", "H -1.351 -3.486 -0.351", "H -0.082 -4.511 -1.114", "H -1.373 -3.772 -2.130", "H -1.384 -1.114 -0.742", "H -0.122 -0.344 -1.761", "H -1.383 -1.382 -2.523", "H 0.355 -2.076 0.625", "H 1.615 -1.340 -0.421", "H 1.620 -3.116 -0.124", "H 0.319 -2.762 -3.535", "H 1.611 -3.491 -2.514", "H 1.586 -1.714 -2.800", "H -0.484 4.923 0.262", "H -2.034 3.589 -0.715", "H -1.619 1.498 -0.128", "H -1.654 1.623 -1.685", "H 0.535 3.763 1.841", "H 1.061 5.096 0.163"], "the products' complex": ["O 0.955 -3.310 -0.525", "Si 0.645 -1.745 -1.022", "Ge 2.799 -0.670 -1.246", "Ge -0.321 -1.996 -3.210", "Ge -2.619 -3.499 1.160", "O -0.306 -0.921 -0.037", "C 0.235 4.435 0.142", "N 0.105 2.944 0.202", "C 1.357 2.355 0.780", "C -1.063 2.579 1.069", "C -0.108 2.403 -1.181", "O -2.682 -0.143 -0.864", "O 0.345 -0.937 2.478", "O 1.735 -3.257 2.119", "H -1.282 -4.028 1.702", "H 3.814 -1.518 -2.058", "H 3.474 -0.400 0.125", "H 2.734 0.703 -1.961", "H 0.595 -2.768 -4.194", "H -1.675 -2.748 -3.191", "H -0.593 -0.619 -3.864", "H -2.902 -2.107 1.748", "H -3.749 -4.461 1.576", "H -2.566 -3.416 -0.374", "H -1.780 -0.452 -0.546", "H 0.389 4.813 1.159", "H -0.686 4.848 -0.286", "H 1.095 4.683 -0.492", "H 1.500 2.764 1.787", "H 2.199 2.623 0.132", "H 1.240 1.268 0.822", "H -0.888 2.983 2.073", "H -1.143 1.488 1.104", "H -1.969 3.016 0.633", "H -0.184 1.312 -1.115", "H -1.035 2.831 -1.581", "H 0.748 2.692 -1.801", "H -3.238 -0.933 -0.813", "H 1.259 -3.388 0.415", "H 0.082 -0.875 1.499", "H 0.923 -0.176 2.635", "H 1.306 -3.953 2.640", "H 1.253 -2.422 2.359"]}, "notes_on_the_results": {"doubts": ["For saddle 2: the surface is so flat that the vibrations don't confirm it as a saddle."]}, "run_times": ["search by a learned potential (OrbMol-v2) plus a model of solvation (43 atoms): 1,420 s on 32 vCPUs (AMD EPYC).", "convergence of saddles, with the descents to their ends, by B3LYP-D4 in C-PCM water, in PySCF, 4 runs (43 atoms): 2,468 to 5,848 s each on 16 vCPUs (AMD EPYC, Intel Xeon).", "relaxation of the lowest candidates by B3LYP-D4 in C-PCM water, in PySCF, 5 runs (43 atoms): 205 to 1,972 s each on 16 vCPUs (AMD EPYC, Intel Xeon).", "vibrations by B3LYP-D4 in C-PCM water, in PySCF, 14 runs (43 atoms): 1,166 to 3,746 s each on 32 vCPUs (AMD EPYC, Intel Xeon).", "def2-TZVPD single points in PySCF, in four functionals in SMD water, and in ωB97M-V also in C-PCM and a vacuum, 9 runs (43 atoms): 963 to 1,459 s each on 16 vCPUs (AMD EPYC, Intel Xeon).", "search by a learned potential (OrbMol-v2) plus a model of solvation, 3 runs (13 to 28 atoms): 23 to 2,044 s each on 16 vCPUs (AMD EPYC, Intel Xeon).", "relaxation of the lowest candidates by B3LYP-D4 in C-PCM water, in PySCF, 2 runs (15 to 28 atoms): 36 to 419 s each on 8 vCPUs (AMD EPYC).", "vibrations by B3LYP-D4 in C-PCM water, in PySCF, 3 runs (13 to 28 atoms): 135 to 659 s each on 16 vCPUs (AMD EPYC, Intel Xeon).", "search by a learned potential (OrbMol-v2) plus a model of solvation, 2 runs (3 to 5 atoms): 10 to 15 s each on 4 vCPUs (AMD EPYC).", "relaxation of the lowest candidates by B3LYP-D4 in C-PCM water, in PySCF, 3 runs (3 to 13 atoms): 17 to 197 s each on 4 vCPUs (AMD EPYC).", "vibrations by B3LYP-D4 in C-PCM water, in PySCF, 2 runs (3 to 5 atoms): 7 to 17 s each on 4 vCPUs (AMD EPYC).", "def2-TZVPD single points in PySCF, in four functionals in SMD water, and in ωB97M-V also in C-PCM and a vacuum, 5 runs (3 to 28 atoms): 18 to 758 s each on 4 vCPUs (AMD EPYC)."]}